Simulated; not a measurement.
{"formula": "HfNiPtCu", "space_group": "I-4m2", "property": "surface energy and work function", "of": {"face": "(1 0 1)", "terminations": ["Cu, with Pt at 0.86 Å beneath it as cut", "Ni, with Hf at 0.86 Å beneath it as cut"]}, "method": {"name": "r²SCAN on a slab", "program": "dft", "known_error": "In our r²SCAN tests, work functions were 0.2 eV too low on average and up to 0.7 (37 faces of 16 crystals), and five elements' mean surface energies within 21% of measurement; compounds' are untested."}, "notes": ["The slab has no spin, so any moment that Ni would take up at the face is left out.", "The surface stress is rough: in our test on one face of a metal, it went from 0.8 to 1.9 N/m with the mesh and the thickness.", "The cut breaks 18.1 Ni–Cu (2.72 Å), 12.1 Hf–Cu (2.74 Å), 12.1 Ni–Pt (2.74 Å), 6.0 Hf–Ni (2.72 Å), 6.0 Hf–Pt (2.72 Å) and 6.0 Pt–Cu (2.72 Å) bonds per nm², for the two new faces together.", "The slab's two sides differ, so its energy and stress are their means, and any pair of numbers is in the order of the terminations.", "The slab is bare and stoichiometric. A learned potential (PET-OMat) chose its cut and starting positions, from which r²SCAN relaxed it, with its middle held. A reconstruction may have been missed, and no other thickness was tried.", "The values leave out spin–orbit coupling."], "structure": {"cell": {"a": 3.871, "c": 7.649}, "sites": [["Hf", "2a", 0, 0, 0], ["Ni", "2c", 0, 0.5, 0.25], ["Pt", "2d", 0, 0.5, 0.75], ["Cu", "2b", 0, 0, 0.5]], "relaxed_in": "r²SCAN", "starting_structure": "a calculated one from the Alexandria database", "slab": {"atoms": 20, "thickness_A": 17.3, "surface_cell": {"a": 3.87, "b": 4.7, "gamma": 114.3}}}, "values": {"mean_surface_energy_J_per_m2": 2.36, "work_function_eV": [4.61, 4.36], "mean_tensile_surface_stress_averaged_over_directions_N_per_m": 0.8, "outer_atoms_move_out_from_slab_middle_A": [{"Cu": -0.11}, {"Ni": -0.27}]}, "ground_state": {"method": "r²SCAN", "program": "dft", "energy_above_hull_meV_per_atom": 39, "magnetic_order": "none"}, "notes_on_the_results": {"notes": ["Another cut of this face gives 2.35 J/m², as the mean of its two sides."]}, "run_times": {"this_property": ["The learned potential PET-OMat, first guess at the structure, which DFT may not use (4 atoms): 9 s on 4 vCPUs (AMD EPYC).", "The learned potential PET-OMat, screening and relaxations of candidate slabs, 3 runs (at most 112 atoms): from 31 s (1 face) to 91 s (13 faces) on 16 vCPUs (AMD EPYC), summing to 2.6 min.", "r²SCAN relaxation in a fixed cell, 4 runs (cell with vacuum, 5 steps): from 19 s (16 atoms, 100 k-points) to 2.2 min (40 atoms, 40 k-points) on 16 vCPUs, summing to 4.6 min.", "r²SCAN single point, 5 runs: from 24 s (16 atoms, 196 k-points, cell with vacuum) to 2.0 min (40 atoms, 96 k-points, cell with vacuum) on 16 vCPUs (AMD EPYC), summing to 4.4 min.", "r²SCAN single point, 3 runs (4 atoms): from 34 s (3,332 k-points) to 39 s (3,600 k-points) on 4 vCPUs (AMD EPYC), summing to 1.8 min.", "Together these used 3.2 vCPU-hours.", "These runs were for 4 cuts of its faces together."]}}